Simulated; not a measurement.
{"material": "PbTiO₃/K₀.₅Ag₀.₅NbO₃ on K₀.₅Ag₀.₅NbO₃(001)", "family": "junctions of perovskite oxides", "design": {"substrate": "K0.5Ag0.5NbO3", "face": "001", "first": "PbTiO3", "second": "K0.5Ag0.5NbO3"}, "junction": "PbTiO₃/K₀.₅Ag₀.₅NbO₃ on K₀.₅Ag₀.₅NbO₃(001)", "structure": "perovskite", "substrate": "K₀.₅Ag₀.₅NbO₃", "face": "(001)", "method": {"program": "dft", "version": "0.2.0 for most permittivities and relaxations of superlattices", "settings": "PAW at 520 eV. Each layer is relaxed in r²SCAN as a strained bulk crystal. Its band edges are those of a dielectric-dependent hybrid, which is PBE0 with its share of exact exchange set once to the inverse of the layer's electronic permittivity in r²SCAN. r²SCAN adds the shifts from a finer k-mesh and from spin–orbit coupling. The potentials at the atoms of an r²SCAN superlattice line up the two layers, whose middles are held while the interfaces relax, and the barriers are the mean of its two interfaces'."}, "check_against_measurements": {"summary": "The barrier for holes was compared with five measured junctions (Schafranek et al., 2011; Treske et al., 2015; Baniecki et al., 2017; Kim et al., 2019; Hoffmann et al., 2026), which are too few for a verdict. Two of the five are photoemission values that their authors think 0.3 and 0.4 eV too small, and two more junctions were left out since laboratories disagree. Its mean error was 0.58 eV in a value, more than the measured values' mean size of 0.34 eV, and 0.43 eV in a change between two junctions, which beats predicting no change (0.73 eV) only through one of the five. Two barriers calculated as 1.1 eV were measured as 0.16 and 0.30 eV, and one calculated as −0.54 eV as 0.15 eV. HSE06, which hadn't been chosen beforehand, did better on the same five, with 0.37 eV in a value and 0.16 eV in a change. The barrier for electrons did worse than predicting no change, with a mean error of 1.2 eV on six junctions, whose values were derived from valence offsets and gaps, or from tunnelling fits that their authors call underestimates (Kim et al., 2017 and 2019; Cho et al., 2021). Alloys and the gaps are unchecked.", "properties": {"barrier for holes": {"bar": "missed, with too few cases, an error in a change of 0.43 eV, against a bar of 0.35 and 0.73 for predicting no change, and an error in a value of 0.58 eV, against a bar of 0.17", "least_change_taken_as_resolved": "0.75 eV"}}, "failed": {"barrier for electrons": "an error in a change of 0.83 eV, against a bar of 0.13 and 0.27 for predicting no change"}}, "warnings": "An alloy is one small ordered cell, the interfaces are undoped, and the atoms don't vibrate. Whether a layer could be grown, or would relax its strain, separate or take another structure, is untested. Each bulk layer keeps a centre of inversion, so a ferroelectric is calculated unpolarised. The superlattice's free planes can polarise. In five junctions with a titanate, barring their moves in the plane changed the r²SCAN line-up by up to 0.05 eV. Relaxed in the DFT code's r²SCAN, eleven alloys' lattice constants lay from 0.1% below to 0.8% above the interpolated ones, so an alloy's strains can be out by that much. Two B cations in equal amounts are in rock-salt order, whose gap may be far from a random alloy's. The layers share an AO plane at one interface and a BO₂ plane at the other, and the barriers are the mean of the two. Those planes leave no charge even where the cations' valences differ, so any electron gas is left out.", "definitions": "The barrier for electrons is the second layer's conduction edge less the first's, and that for holes is the first's valence edge less the second's. Of the four methods, the last is the result, and the only one that the check against measurements speaks of. The substrate only sets the lattice in the plane. Strain is positive under tension, against a lattice that in an alloy is interpolated linearly between calculated ones.", "barriers_from_the_first_layer_into_the_second_eV": {"r²SCAN": {"electrons": -0.417, "holes": 0.464}, "HSE06": {"electrons": -0.648, "holes": 0.773}, "dielectric-dependent hybrid": {"electrons": -0.473, "holes": 0.78}, "that hybrid with spin–orbit coupling": {"electrons": -0.449, "holes": 0.759}}, "calculated_alignment": "staggered (type II)", "layers": [{"material": "PbTiO₃", "is_an_ordered_model_of_an_alloy": false, "strains_along_the_cell_vectors_in_the_plane_percent": [0.7, 0.7], "principal_strains_in_the_plane_percent": [0.7, 0.7], "strain_along_the_growth_percent": -0.63, "mean_bonds_A": {"Ti–O": 1.975}, "mean_B_O_B_angles_degrees": {"in the plane": 174.3, "across the plane": 172.2}, "electronic_permittivity_r2scan": 7.6, "share_of_exact_exchange": 0.132, "orbitals_of_the_edges_r2scan": {"valence": {"O 2p": 0.737, "Pb 6s": 0.261}, "conduction": {"Ti 3d": 0.998}}, "gap_eV": {"r²SCAN": 1.816, "HSE06": 2.631, "dielectric-dependent hybrid": 2.452, "that hybrid with spin–orbit coupling": 2.422}, "structure_before_relaxing_A": {"symbols": ["O", "O", "O", "O", "O", "O", "O", "O", "O", "O", "O", "O", "Ti", "Ti", "Ti", "Ti", "Pb", "Pb", "Pb", "Pb"], "cell": [[5.603, 0.0, 0.0], [0.0, 5.603, 0.0], [0.0, 0.0, 7.836091]], "positions": [[1.260675, 1.540825, -0.195894], [4.062175, 1.260675, 0.195894], [1.540825, 4.342325, -0.195894], [4.342325, 4.062175, 0.195894], [0.280161, 0.0, 1.959023], [2.521339, 2.8015, 1.959023], [1.260675, 1.540825, 4.11394], [4.062175, 1.260675, 3.722151], [1.540825, 4.342325, 4.11394], [4.342325, 4.062175, 3.722151], [-0.280161, 0.0, 5.877068], [3.081661, 2.8015, 5.877068], [0.0, 0.0, 0.0], [2.8015, 2.8015, 0.0], [0.0, 0.0, 3.918045], [2.8015, 2.8015, 3.918045], [2.8015, 0.0, 1.959023], [0.0, 2.8015, 1.959023], [2.8015, 0.0, 5.877068], [0.0, 2.8015, 5.877068]]}, "structure_after_relaxing_A": {"symbols": ["O", "O", "O", "O", "O", "O", "O", "O", "O", "O", "O", "O", "Ti", "Ti", "Ti", "Ti", "Pb", "Pb", "Pb", "Pb"], "cell": [[5.603, 0.0, 0.0], [0.0, 5.603, 0.0], [0.0, 0.0, 7.81912]], "positions": [[1.399075, 1.402418, 7.719876], [4.200575, 1.399082, 0.099243], [1.402425, 4.203918, 7.719876], [4.203925, 4.200582, 0.099243], [0.133881, 0.000171, 1.95478], [2.667619, 2.801671, 1.95478], [1.399075, 1.402418, 4.008803], [4.200575, 1.399082, 3.810317], [1.402425, 4.203918, 4.008803], [4.203925, 4.200582, 3.810317], [5.469119, -0.000171, 5.86434], [2.935381, 2.801329, 5.86434], [-0.0, 0.0, 0.0], [2.8015, 2.8015, 0.0], [-0.0, 0.0, 3.90956], [2.8015, 2.8015, 3.90956], [2.811856, -0.000364, 1.95478], [-0.010356, 2.801136, 1.95478], [2.791144, 0.000364, 5.86434], [0.010356, 2.801864, 5.86434]]}}, {"material": "K₀.₅Ag₀.₅NbO₃", "is_an_ordered_model_of_an_alloy": true, "strains_along_the_cell_vectors_in_the_plane_percent": [0.0, 0.0], "principal_strains_in_the_plane_percent": [0.0, 0.0], "strain_along_the_growth_percent": 0.51, "mean_bonds_A": {"Nb–O": 1.986}, "mean_B_O_B_angles_degrees": {"in the plane": 175.0, "across the plane": 174.5}, "electronic_permittivity_r2scan": 6.21, "share_of_exact_exchange": 0.161, "orbitals_of_the_edges_r2scan": {"valence": {"O 2p": 0.817, "Ag 4d": 0.181}, "conduction": {"Nb 4d": 1.0}}, "gap_eV": {"r²SCAN": 1.863, "HSE06": 2.756, "dielectric-dependent hybrid": 2.758, "that hybrid with spin–orbit coupling": 2.731}, "structure_before_relaxing_A": {"symbols": ["O", "O", "O", "O", "O", "O", "O", "O", "O", "O", "O", "O", "Nb", "Nb", "Nb", "Nb", "K", "Ag", "K", "Ag"], "cell": [[5.603, 0.0, 0.0], [0.0, 5.603, 0.0], [0.0, 0.0, 7.924]], "positions": [[1.260675, 1.540825, -0.198096], [4.062175, 1.260675, 0.198096], [1.540825, 4.342325, -0.198096], [4.342325, 4.062175, 0.198096], [0.280156, 0.0, 1.981], [2.521344, 2.8015, 1.981], [1.260675, 1.540825, 4.160096], [4.062175, 1.260675, 3.763904], [1.540825, 4.342325, 4.160096], [4.342325, 4.062175, 3.763904], [-0.280156, 0.0, 5.943], [3.081656, 2.8015, 5.943], [0.0, 0.0, 0.0], [2.8015, 2.8015, 0.0], [0.0, 0.0, 3.962], [2.8015, 2.8015, 3.962], [2.8015, 0.0, 1.981], [0.0, 2.8015, 1.981], [2.8015, 0.0, 5.943], [0.0, 2.8015, 5.943]]}, "structure_after_relaxing_A": {"symbols": ["O", "O", "O", "O", "O", "O", "O", "O", "O", "O", "O", "O", "Nb", "Nb", "Nb", "Nb", "K", "Ag", "K", "Ag"], "cell": [[5.603, 0.0, 0.0], [0.0, 5.603, 0.0], [0.0, 0.0, 7.964309]], "positions": [[1.358058, 1.443508, 7.86889], [4.159883, 1.35847, 0.001757], [1.443117, 4.24453, 7.962552], [4.244942, 4.159492, 0.095419], [0.054377, 0.077967, 1.991077], [2.720238, 2.749438, 1.991077], [1.358058, 1.443508, 4.077573], [4.159883, 1.35847, 3.980398], [1.443117, 4.24453, 3.983911], [4.244942, 4.159492, 3.886736], [5.548623, -0.077967, 5.973231], [2.882762, 2.853562, 5.973231], [-0.0, -0.0, -0.0], [2.8015, 2.8015, -0.0], [-0.0, -0.0, 3.982154], [2.8015, 2.8015, 3.982154], [2.805236, -0.004388, 1.991077], [0.003071, 2.797601, 1.991077], [2.797764, 0.004388, 5.973231], [-0.003071, 2.805399, 5.973231]]}}], "superlattice": {"thicknesses_A": {"K₀.₅Ag₀.₅NbO₃": 21.9, "PbTiO₃": 25.4}, "atoms_held": [1, 3, 6, 8, 11, 14, 17, 20, 23, 26, 29, 31, 34, 36, 39, 42, 45, 48, 51, 53, 56, 59, 63, 66, 70, 73, 76, 79, 82, 85, 89, 92, 95, 98, 102, 105, 108, 111, 115, 118], "structure_before_relaxing_A": {"symbols": ["O", "O", "O", "O", "O", "O", "O", "O", "O", "O", "O", "O", "O", "O", "O", "O", "O", "O", "O", "O", "O", "O", "O", "O", "O", "O", "O", "O", "O", "O", "O", "O", "O", "Nb", "Nb", "Nb", "Nb", "Nb", "Nb", "Nb", "Nb", "Nb", "Nb", "Nb", "K", "K", "K", "Ag", "Ag", "Ag", "K", "K", "Ag", "Ag", "Ag", "O", "O", "O", "O", "O", "O", "O", "O", "O", "O", "O", "O", "O", "O", "O", "O", "O", "O", "O", "O", "O", "O", "O", "O", "O", "O", "O", "O", "O", "O", "O", "O", "O", "O", "O", "O", "O", "O", "O", "Ti", "Ti", "Ti", "Ti", "Ti", "Ti", "Ti", "Ti", "Ti", "Ti", "Ti", "Ti", "Ti", "Pb", "Pb", "Pb", "Pb", "Pb", "Pb", "Pb", "Pb", "Pb", "Pb", "Pb", "Pb", "Pb"], "cell": [[5.603, 0.0, 0.0], [0.0, 5.603, 0.0], [0.0, 0.0, 47.31399]], "positions": [[1.358058, 1.443508, 47.218571], [1.358058, 1.443508, 7.86889], [1.358058, 1.443508, 15.833199], [4.159883, 1.35847, 7.966066], [4.159883, 1.35847, 15.930375], [1.443117, 4.24453, 47.312233], [1.443117, 4.24453, 7.962552], [1.443117, 4.24453, 15.926861], [4.244942, 4.159492, 8.059728], [4.244942, 4.159492, 16.024037], [0.054377, 0.077967, 1.991077], [0.054377, 0.077967, 9.955386], [0.054377, 0.077967, 17.919695], [2.720238, 2.749438, 1.991077], [2.720238, 2.749438, 9.955386], [2.720238, 2.749438, 17.919695], [1.358058, 1.443508, 4.077573], [1.358058, 1.443508, 12.041882], [1.358058, 1.443508, 20.006191], [4.159883, 1.35847, 3.980398], [4.159883, 1.35847, 11.944707], [4.159883, 1.35847, 19.909016], [1.443117, 4.24453, 3.983911], [1.443117, 4.24453, 11.94822], [1.443117, 4.24453, 19.912529], [4.244942, 4.159492, 3.886736], [4.244942, 4.159492, 11.851045], [4.244942, 4.159492, 19.815354], [5.548623, 5.525033, 5.973231], [5.548623, 5.525033, 13.93754], [2.882762, 2.853562, 5.973231], [2.882762, 2.853562, 13.93754], [2.882762, 2.853562, 21.901849], [-0.0, -0.0, 0.0], [-0.0, -0.0, 7.964309], [-0.0, -0.0, 15.928618], [2.8015, 2.8015, 7.964309], [2.8015, 2.8015, 15.928618], [-0.0, -0.0, 3.982154], [-0.0, -0.0, 11.946463], [-0.0, -0.0, 19.910772], [2.8015, 2.8015, 3.982154], [2.8015, 2.8015, 11.946463], [2.8015, 2.8015, 19.910772], [2.805236, 5.598612, 1.991077], [2.805236, 5.598612, 9.955386], [2.805236, 5.598612, 17.919695], [0.003071, 2.797601, 1.991077], [0.003071, 2.797601, 9.955386], [0.003071, 2.797601, 17.919695], [2.797764, 0.004388, 5.973231], [2.797764, 0.004388, 13.93754], [5.599929, 2.805399, 5.973231], [5.599929, 2.805399, 13.93754], [5.599929, 2.805399, 21.901849], [1.399075, 1.402418, 23.757386], [1.399075, 1.402418, 31.576506], [1.399075, 1.402418, 39.395626], [4.200575, 1.399082, 23.955873], [4.200575, 1.399082, 31.774993], [4.200575, 1.399082, 39.594113], [4.200575, 1.399082, 0.099243], [1.402425, 4.203918, 23.757386], [1.402425, 4.203918, 31.576506], [1.402425, 4.203918, 39.395626], [4.203925, 4.200582, 23.955873], [4.203925, 4.200582, 31.774993], [4.203925, 4.200582, 39.594113], [4.203925, 4.200582, 0.099243], [0.133881, 0.000171, 25.81141], [0.133881, 0.000171, 33.63053], [0.133881, 0.000171, 41.44965], [2.667619, 2.801671, 25.81141], [2.667619, 2.801671, 33.63053], [2.667619, 2.801671, 41.44965], [1.399075, 1.402418, 27.865433], [1.399075, 1.402418, 35.684553], [1.399075, 1.402418, 43.503673], [4.200575, 1.399082, 27.666947], [4.200575, 1.399082, 35.486067], [4.200575, 1.399082, 43.305187], [1.402425, 4.203918, 27.865433], [1.402425, 4.203918, 35.684553], [1.402425, 4.203918, 43.503673], [4.203925, 4.200582, 27.666947], [4.203925, 4.200582, 35.486067], [4.203925, 4.200582, 43.305187], [5.469119, 5.602829, 21.90185], [5.469119, 5.602829, 29.72097], [5.469119, 5.602829, 37.54009], [5.469119, 5.602829, 45.35921], [2.935381, 2.801329, 29.72097], [2.935381, 2.801329, 37.54009], [2.935381, 2.801329, 45.35921], [-0.0, -0.0, 23.85663], [-0.0, -0.0, 31.67575], [-0.0, -0.0, 39.49487], [2.8015, 2.8015, 23.85663], [2.8015, 2.8015, 31.67575], [2.8015, 2.8015, 39.49487], [2.8015, 2.8015, 0.0], [-0.0, -0.0, 27.76619], [-0.0, -0.0, 35.58531], [-0.0, -0.0, 43.40443], [2.8015, 2.8015, 27.76619], [2.8015, 2.8015, 35.58531], [2.8015, 2.8015, 43.40443], [2.811856, 5.602636, 25.81141], [2.811856, 5.602636, 33.63053], [2.811856, 5.602636, 41.44965], [5.592644, 2.801136, 25.81141], [5.592644, 2.801136, 33.63053], [5.592644, 2.801136, 41.44965], [2.791144, 0.000364, 21.90185], [2.791144, 0.000364, 29.72097], [2.791144, 0.000364, 37.54009], [2.791144, 0.000364, 45.35921], [0.010356, 2.801864, 29.72097], [0.010356, 2.801864, 37.54009], [0.010356, 2.801864, 45.35921]]}, "structure_after_relaxing_A": {"symbols": ["O", "O", "O", "O", "O", "O", "O", "O", "O", "O", "O", "O", "O", "O", "O", "O", "O", "O", "O", "O", "O", "O", "O", "O", "O", "O", "O", "O", "O", "O", "O", "O", "O", "Nb", "Nb", "Nb", "Nb", "Nb", "Nb", "Nb", "Nb", "Nb", "Nb", "Nb", "K", "K", "K", "Ag", "Ag", "Ag", "K", "K", "Ag", "Ag", "Ag", "O", "O", "O", "O", "O", "O", "O", "O", "O", "O", "O", "O", "O", "O", "O", "O", "O", "O", "O", "O", "O", "O", "O", "O", "O", "O", "O", "O", "O", "O", "O", "O", "O", "O", "O", "O", "O", "O", "O", "Ti", "Ti", "Ti", "Ti", "Ti", "Ti", "Ti", "Ti", "Ti", "Ti", "Ti", "Ti", "Ti", "Pb", "Pb", "Pb", "Pb", "Pb", "Pb", "Pb", "Pb", "Pb", "Pb", "Pb", "Pb", "Pb"], "cell": [[5.603, 0.0, 0.0], [0.0, 5.603, 0.0], [0.0, 0.0, 47.31399]], "positions": [[1.442068, 1.42532, 47.255691], [1.358058, 1.443508, 7.86889], [1.293464, 1.523035, 15.782973], [4.159883, 1.35847, 7.966066], [4.112656, 1.346656, 15.935528], [1.467559, 4.24616, 47.274104], [1.443117, 4.24453, 7.962552], [1.496194, 4.322731, 15.923037], [4.244942, 4.159492, 8.059728], [4.279615, 4.145918, 16.048454], [0.062815, 0.087242, 2.020167], [0.054377, 0.077967, 9.955386], [0.088141, 0.168944, 17.909966], [2.692652, 2.762247, 2.010031], [2.720238, 2.749438, 9.955386], [2.658937, 2.74713, 17.915029], [1.280999, 1.507459, 4.114106], [1.358058, 1.443508, 12.041882], [1.240668, 1.581557, 20.055671], [4.090641, 1.303104, 3.978963], [4.159883, 1.35847, 11.944707], [4.039837, 1.263524, 19.892046], [1.463385, 4.294844, 4.000362], [1.443117, 4.24453, 11.94822], [1.584738, 4.403238, 19.939821], [4.269538, 4.132196, 3.893202], [4.244942, 4.159492, 11.851045], [4.364613, 4.066669, 19.712096], [5.536845, 5.517935, 5.985823], [5.548623, 5.525033, 13.93754], [2.870111, 2.855065, 5.977615], [2.882762, 2.853562, 13.93754], [2.950621, 2.963239, 21.860268], [-0.084492, -0.050126, 0.097026], [0.0, 0.0, 7.964309], [0.014879, -0.12092, 15.933457], [2.8015, 2.8015, 7.964309], [2.785344, 2.68622, 15.921286], [0.119018, 0.005162, 4.031882], [0.0, 0.0, 11.946463], [0.009307, -0.143008, 19.894165], [2.931968, 2.788037, 3.96517], [2.8015, 2.8015, 11.946463], [2.774004, 2.657836, 19.903848], [2.809895, 5.583586, 1.986131], [2.805236, 5.598612, 9.955386], [2.83107, 5.528789, 17.893235], [0.031845, 2.784397, 1.980077], [0.003071, 2.797601, 9.955386], [-0.042678, 2.690874, 17.902518], [2.825898, 0.000943, 5.991734], [2.797764, 0.004388, 13.93754], [5.652567, 2.820853, 5.9953], [5.599929, 2.805399, 13.93754], [5.551368, 2.679539, 21.997409], [1.370111, 1.488325, 23.731005], [1.399075, 1.402418, 31.576506], [1.433942, 1.446821, 39.39936], [4.171555, 1.432343, 23.888522], [4.200575, 1.399082, 31.774993], [4.252477, 1.44995, 39.556272], [4.237753, 1.428753, 0.000374], [1.43731, 4.305653, 23.801667], [1.402425, 4.203918, 31.576506], [1.461413, 4.268128, 39.43347], [4.188049, 4.278241, 23.93664], [4.203925, 4.200582, 31.774993], [4.247626, 4.234299, 39.544019], [4.252144, 4.180454, 0.095543], [0.094308, 0.11766, 25.792738], [0.133881, 0.000171, 33.63053], [0.131028, 0.082306, 41.452106], [2.700757, 2.88454, 25.789463], [2.667619, 2.801671, 33.63053], [2.828376, 2.872299, 41.450822], [1.383539, 1.478426, 27.838748], [1.399075, 1.402418, 35.684553], [1.447156, 1.435954, 43.45911], [4.21574, 1.475671, 27.692997], [4.200575, 1.399082, 35.486067], [4.277308, 1.466381, 43.387368], [1.41233, 4.279917, 27.825563], [1.402425, 4.203918, 35.684553], [1.478899, 4.274877, 43.428701], [4.186732, 4.274885, 27.681613], [4.203925, 4.200582, 35.486067], [4.254412, 4.241379, 43.365844], [5.490413, 5.543208, 21.851882], [5.486687, 5.675585, 29.713714], [5.469119, 5.602829, 37.54009], [5.640003, 5.63944, 45.363994], [2.914264, 2.880026, 29.714181], [2.935381, 2.801329, 37.54009], [2.924737, 2.894162, 45.368004], [-0.007686, -0.137622, 23.833676], [0.0, 0.0, 31.67575], [-0.081207, -0.070025, 39.484815], [2.790702, 2.64937, 23.835225], [2.8015, 2.8015, 31.67575], [2.737631, 2.727146, 39.490689], [2.680018, 2.741108, 0.089415], [-0.005886, -0.136637, 27.757338], [0.0, 0.0, 35.58531], [-0.100275, -0.069396, 43.391646], [2.806911, 2.658567, 27.759395], [2.8015, 2.8015, 35.58531], [2.691698, 2.727483, 43.437184], [2.79053, 5.344968, 25.813173], [2.811856, 5.602636, 33.63053], [2.617935, 5.412469, 41.448332], [5.607139, 2.547248, 25.763196], [5.592644, 2.801136, 33.63053], [5.397101, 2.632892, 41.452932], [2.808014, -0.186684, 22.041793], [2.795132, -0.183377, 29.724712], [2.791144, 0.000364, 37.54009], [2.60248, -0.161595, 45.347233], [0.009252, 2.618937, 29.714633], [0.010356, 2.801864, 37.54009], [-0.220749, 2.658644, 45.366231]]}}, "run_times": ["r²SCAN relaxation of a strained layer in the DFT code, 4 runs (20 atoms): 24 to 55 s each on 16 vCPUs (AMD EPYC, Intel Xeon).", "r²SCAN bands and permittivity of a strained layer in the DFT code, 2 runs (20 atoms): 67 to 101 s each on 16 vCPUs (AMD EPYC, Intel Xeon).", "r²SCAN, HSE06, dielectric-dependent hybrid and spin–orbit levels of a strained layer in the DFT code, 2 runs (20 atoms): 240 to 316 s each on 16 vCPUs (AMD EPYC).", "r²SCAN relaxation of the superlattice (120 atoms): 767 s on 16 vCPUs (Intel Xeon)."]}